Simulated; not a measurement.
{"formula": "NaTh2P3", "space_group": "Immm", "property": "effective masses", "method": {"name": "r²SCAN+rVV10 without spin–orbit coupling or phonons, as the bare bands' conductivity masses, averaged over each edge's carriers at 300 K", "program": "The DFT code and BoltzTraP2 26.3.1", "known_error": "We have no test on the bands of thorium, whose masses depend strongly on the functional."}, "notes": ["A carrier's mass is the harmonic mean over directions.", "The distance to the next band is the least at one k-point, among the states within 0.1 eV of the edge.", "In reality an actinide's 5f bands are much changed by spin–orbit coupling and by correlation, which are left out, so the figures for any edge that is made of them are only a rough guide.", "Coordinates of k are in the reciprocal axes of the conventional cell."], "caution": "The crystal's structure or ground state is in some doubt; see the notes after the results.", "structure": {"cell": {"a": 4.205, "b": 5.766, "c": 12.774}, "sites": [["Na", "2a", 0, 0, 0], ["Th", "4i", 0, 0, 0.3383], ["P", "2d", 0.5, 0, 0.5], ["P", "4j", 0.5, 0, 0.1853]], "relaxed_in": "r²SCAN+rVV10", "starting_structure": "a calculated one from the Alexandria database"}, "values": {"electron_mass_mₑ": 0.36, "electron_masses_by_direction_mₑ": {"along a": 0.23, "along c": 0.32, "along b": 1.0}, "electron_density_of_states_mass_mₑ": 0.41, "effective_density_of_conduction_states_at_300_K_per_cm3": 6.5e+18, "conduction_bottom_at": "zone-boundary point k = (0, 0, 1)", "distance_to_the_next_conduction_band_eV": 1.29, "hole_mass_mₑ": 0.58, "hole_masses_by_direction_mₑ": {"along b": 0.39, "along c": 0.63, "along a": 0.94}, "hole_density_of_states_mass_mₑ": 1.7, "effective_density_of_valence_states_at_300_K_per_cm3": 5.7e+19, "valence_top_at": "zone-boundary point k = (0, 0.5, 0.5)", "distance_to_the_next_valence_band_eV": 0.04}, "ground_state": {"method": "r²SCAN+rVV10", "program": "dft", "energy_above_hull_meV_per_atom": 35, "magnetic_order": "none"}, "notes_on_the_results": {"notes": ["The remaining notes are on the crystal's structure and ground state.", "At its size, the gap in r²SCAN+rVV10 is typically 20 to 40% too narrow, by our tests, and can be under half the real one."]}, "run_times": {"this_property": ["r²SCAN+rVV10 single point with band energies (6 atoms, 144 k-points, bands at 65 k-points): 15 s on 4 vCPUs (Intel Xeon).", "r²SCAN+rVV10 single point with band energies, 5 runs (6 atoms, 144 k-points): from 4 s (bands at 282 k-points) to 11 s (bands at 320 k-points) on 16 vCPUs, summing to 41 s.", "BoltzTraP2, band interpolation and Boltzmann transport (6 atoms, 4 bands, 828 irreducible k-points): 34 s on 4 vCPUs (AMD EPYC).", "Together these used 14 vCPU-minutes."]}}